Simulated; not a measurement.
{"formula": "Ca2Ni2In", "space_group": "Immm", "property": "optical response and colour of a metal", "method": {"name": "r²SCAN", "program": "dft", "known_error": "In our tests on 21 metals, its reflectance near 633 nm missed the measured one by 4 percentage points in the median, but by 19 to 28 in copper, TiN and AuAl₂, and in an earlier test by 38 in VN."}, "notes": ["The spectrum is that of independent particles, without local fields or spin–orbit coupling. The free electrons' damping isn't calculated, but taken as 0.1 eV. The transitions between bands are smeared by 0.1 eV, and their lifetimes, which would smooth peaks and dips, are left out.", "A reflectance is a flat surface's at normal incidence, and the colour is that of its mirror reflection in daylight. They and ε are means over polarisations. The film is free-standing and has that mean ε, and the sunlight is AM1.5G. The sphere is far smaller than the wavelength, and a value for a range is a mean over photon energy. The dip is the lowest clear local minimum from 390 to 750 nm, and its place is only rough.", "The lowest plasmon is taken as the first energy at which ε₁ rises through zero with an ε₂ under 2, or under 5 if that zero is sharp. The strongest peak of energy loss can lie far higher. Over 8 eV ε₁ often grazes zero, so the plasmon can be many eV wide, and another zero could have counted. Its energy hasn't been tested against measurement."], "caution": "The crystal's structure or ground state is in some doubt; see the notes after the results.", "values": {"unscreened_plasma_energy_of_free_electrons_eV": 4.38, "least_unscreened_plasma_energy_over_polarisations_eV": 3.62, "polarisation_of_plasmon_and_onset": "along a", "lowest_plasmon_eV": 11.25, "interband_onset_eV": null, "reflectance_percent": {"450 nm": 54, "550 nm": 55, "633 nm": 59, "650 nm": 58}, "permittivity_at_633_nm": {"ε1": -5.0, "ε2": 16}, "dip_in_reflectance": {"wavelength_nm": 520, "reflectance_percent": 50}, "interband_ε2": {"0.5 eV": 41, "0.75 eV": 22, "1 eV": 23, "1.25 eV": 18, "1.5 eV": 17, "2 eV": 16, "3 eV": 8.9, "5 eV": 3.2}, "plasmonic_quality_−ε1/ε2_at_633_nm": 0.31, "colour_CIELAB": {"L*": 79, "a*": 5, "b*": 1, "C*": 5}, "sunlight_absorbed_by_an_opaque_piece_percent": 39, "daylight_through_a_10_nm_film_percent": 33, "width_of_hyperbolic_range_eV": 0.0, "absorption_of_a_small_sphere_in_water_um2_per_um3": {"400 to 700 nm": 21, "700 to 1350 nm": 7.1}, "mean_interband_ε2_from_800_to_2500_nm": 23}, "structure": {"cell": {"a": 4.246, "b": 5.543, "c": 8.841}, "sites": [["Ca", "4i", 0, 0, 0.2992], ["Ni", "4g", 0, 0.2824, 0], ["In", "2b", 0, 0.5, 0.5]], "relaxed_in": "r²SCAN", "starting_structure": "a calculated one from the Alexandria database"}, "ground_state": {"method": "r²SCAN", "program": "dft", "energy_above_hull_meV_per_atom": 51, "magnetic_order": "none"}, "notes_on_the_results": {"notes": ["The free electrons' plasma energy is 4.38 eV (5.6 along a, 3.6 along b and 3.6 along c). The plasmon is given for light polarised along a, where the crystal conducts best. That polarisation's ε₁ first rises through zero at 5.80 eV, but with an ε₂ of 2.5 that is too damped to count as a plasmon. With such a loss a zero counts only if its width is under a fifth of its energy, and this one's width is 1.77 eV. The lowest zero that is sharp, or has little loss, is the plasmon at 11.25 eV. By axis, the lowest plasmons are: none under 8 eV (a zero at 5.80 eV is too damped) along a, 6.13 eV along b and none under 8 eV (a zero at 1.38 eV is too damped) along c.", "Up to 8 eV, the mean ε₂ of the transitions between bands has a local peak of 3.6 at 6.4 eV. For light polarised along a, the ε₂ of the transitions between bands is already over 1 at 0.3 eV, the lowest energy that is looked at, so no onset is given. A clear window, in which it stays under 1 just above the plasmon, is looked for only where the plasmon lies under 5 eV.", "At 633 nm, by axis, ε is −9.1 + 11i along a, −10 + 23i along b and 4.3 + 15i along c. Depending on the polarisation, it reflects 65% along a, 65% along b and 45% along c, a contrast of 21 points by the unrounded values.", "Between 0.5 and 5 eV, a small sphere of it in water absorbs with its most prominent peak at 4.64 eV, where its cross-section for each volume is 121 μm² per μm³ and ε is −2.3 + 2.5i for the polarisation that absorbs most. The sphere's plasmon needs ε₁ near −3.5 and a small ε₂.", "From 2.32 eV to 3.09 eV, ε₁ is negative for one polarisation and positive for another, and that is the widest of several such stretches. But to count as hyperbolic it has to be larger in size than ε₂ in both, and no such range is 0.05 eV wide. Within that stretch it comes nearest at 2.76 eV, where ε is −6.8 + 12i along a, −8.1 + 8.8i along b and 1.8 + 9.7i along c.", "The remaining notes are on the crystal's structure and ground state.", "Another structure of this formula, one built by analogy with a form of Ca₂Pd₂In, in space group C2/c, lies 18 meV per atom below the crystal."]}, "run_times": {"this_property": ["r²SCAN single point with independent-particle optics (5 atoms, 600 k-points, 87 bands, k·p interpolation between the k-points): 78 s on 4 vCPUs (AMD EPYC)."]}}